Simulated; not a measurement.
{"property": "adsorption energy", "adsorbate": "N", "adsorbate_name": "nitrogen atom", "adsorbate_formula": "N", "surface": "bare Mo(110)", "series": ["Adsorption of single atoms on bare Mo(110), changing the element", "Adsorption of NHx on bare Mo(110), changing the number of H", "Adsorption of N on the close-packed faces of bare metals, changing the metal", "Adsorption of N on the metals, nitrides and oxides that meet in selective deposition, changing the surface"], "definition": "The energy of the slab with one adsorbate, less those of the relaxed clean slab and the free adsorbate, so that a negative one means binding. It has no zero-point, thermal or spin–orbit term.", "method": "Plane-wave PAW DFT, with a dipole correction and Gaussian smearing of 0.2 eV, extrapolated to none. r²SCAN+rVV10 relaxed the slabs at a cutoff of 570 eV with a Γ-centred 3×3 mesh. rev-vdW-DF2, vdW-DF2 and RPBE each relaxed the lowest structure and its references again, with no search of its own (so a looser form may be lower in it) and with the slab scaled to its own lattice, at 510 eV (570 for vdW-DF2). The free adsorbate is in a box, at Γ with 0.01 eV of smearing. The DFT code's cutoffs are the middle of a smooth edge, and its single points have its search for lower electronic states. The slab's runs have no spin, and that with the adsorbate was tested for a magnetic state.", "slab": "The slab was cut from the bulk crystal, with 4 atomic layers. The lowest 2 are held at the bulk's places. Its cell has 64 Mo, and one adsorbate on one side, which is 0.89 per nm².", "search": "The learned potential PET-MAD with D3 and another learned potential proposed poses from 128 starts and 16 further moves. DFT took a few steps in 4 trials, and went on to relax 2. The search didn't look for reactions with the surface or for sites beneath it, which may lie lower. Starts were put in contact, so a barrier may lie between the gas and a structure here.", "known_errors": "Against 21 measured energies of atoms, CH₃, CO and NO on late transition metals, most at a higher coverage than ours, r²SCAN+rVV10 failed our check. It missed them by 0.55 eV on average (23% of their mean), always binding too strongly, and changes between like cases by 0.14 eV (38%). The other methods' errors in the energies were 20% in rev-vdW-DF2, 8% in vdW-DF2 and 8% in RPBE. For CO and NO alone r²SCAN+rVV10's error was 51%, and it put CO on another site on 4 of 5 metals where it is measured on top. Against the RPA on its own structures, on Cu, Ru, Mo and TiN, r²SCAN+rVV10 bound molecules more strongly by 0.42 eV on average (44%, in 38 cases), and atoms and radicals by 0.45 eV (12%, in 17). rev-vdW-DF2 did so by 21% and 13%. In 70 random cases, two searches that were at least as thorough as this one differed by over 0.05 eV in five (by up to 1.2 eV, or about 50%), and in a sixth only one of them found a minimum with the molecule whole. So a lower structure is missed in a few per cent or more. In 25 cases, 1.3 to 2 times the area moved the energy by 0.02 eV on average (1%), and 0.19 at most. On ten metallic faces two more held layers moved CO's and O's energies by 0.06 eV on average (2%), and by 0.13 at most.", "adsorption_energy_eV": {"r²SCAN+rVV10": -6.75, "rev-vdW-DF2": -6.96, "vdW-DF2": -6.57, "RPBE": -6.49}, "agreement": "The 4 functionals agree on the sign. They span 0.47 eV, or 7% of r²SCAN+rVV10's value.", "the_same_from_half_of_N2_eV": {"r²SCAN+rVV10": -1.96, "rev-vdW-DF2": -1.8, "vdW-DF2": -1.45, "RPBE": -1.43}, "in_r²SCAN+rVV10": {"geometry": {"about": "A bond here is a distance within 0.4 Å of the sum of two covalent radii, or 0.3 Å with H.", "binding": "It is bonded to 3 Mo of the surface, in a hollow with no atom of the next layer beneath it.", "bonds_to_the_surface": {"adsorbate N to surface Mo": {"ang": [1.95, 1.95, 2.08], "bond_index_ICOBI": [0.91, 0.91, 0.59]}}, "height_of_its_lowest_N_over_the_outermost_Mo_ang": 1.12, "largest_move_in_the_slab_but_for_H_ang": {"Mo": 0.11}, "shortest_distance_to_its_periodic_images_ang": 10.89}, "parts_of_the_energy_eV": {"straining_the_slab": 0.18, "joining_the_two_in_those_shapes": -6.93}, "rVV10's_term_within_the_whole_eV": -0.1, "bader_charges_e": {"net_on_the_adsorbate's_atoms": -1.28, "at_its_closest_bonds_before_and_after": {"surface Mo": [-0.07, 0.39]}}, "work_function_clean_and_covered_eV": [4.74, 4.8], "d_band_centre_of_the_clean_site_from_the_fermi_level_eV": {"Mo": -0.22}, "moments_muB": {"free_adsorbate": 3.0, "clean_slab": 0.0, "slab_with_the_adsorbate": 0.0, "of_which_on_the_adsorbate_by_hirshfeld": 0.0}, "vibrations": {"about": "Harmonic and unscaled. The slab is fixed. Modes against the surface are rough, and those under 100 cm⁻¹ aren't listed.", "adsorbed_per_cm": [565, 473, 252], "change_of_zero_point_energy_on_adsorption_eV": 0.08}, "other_relaxed_structures": [{"binding": "It is bonded to 4 Mo of the surface.", "closest_bonds": ["adsorbate N to surface Mo, 1.94 Å", "adsorbate N to surface Mo, 1.94 Å"], "energy_from_the_same_zero_eV": -6.74}], "structure": {"about": "In Å, from the slab's nearest atom, with z along the outward normal.", "cell_ang": [[10.891, 0.0, 0.0], [-3.63, 10.268, 0.0], [0.0, 0.0, 24.0]], "adsorbate": ["N 0.47 1.57 1.06"], "nearest_atoms_of_the_slab": ["Mo 0.00 0.00 0.00", "Mo 1.79 2.54 0.00", "Mo -0.99 2.60 -0.01", "Mo 2.81 -0.08 -0.06", "Mo 0.90 1.27 -2.21", "Mo -2.73 -0.02 -0.09", "Mo 0.90 5.12 -0.09", "Mo -1.82 1.26 -2.19", "Mo 0.00 3.83 -2.19", "Mo 0.90 -2.58 -0.07"]}}, "as_the_other_functionals_relaxed_it": {"rev-vdW-DF2": {"lattice_longer_by_percent": 0.1, "bond_from_its_N_to_Mo_ang": 1.96}, "vdW-DF2": {"lattice_longer_by_percent": 2.7, "bond_from_its_N_to_Mo_ang": 1.99}, "RPBE": {"lattice_longer_by_percent": 1.0, "bond_from_its_N_to_Mo_ang": 1.97}}, "orbital_levels_from_the_vacuum_eV": {"about": "An empty level within 1.2 eV of the vacuum is left out.", "r²SCAN+rVV10": {"free_adsorbate": {"highest_filled": -8.85, "lowest_empty": -3.11}}}, "runs_below": "They are those on the slab with its adsorbate, and any that ran out of memory. The references' had like inputs, and are left out with their warnings. The first steps were stopped after six on purpose, which the DFT code can call a failure.", "run_times": ["relaxations with a learned potential, and not DFT, 2 runs (65 atoms): 1 to 6 s each on one shared H100.", "anneals by molecular dynamics, and relaxations with a learned potential, and not DFT (65 atoms): 23 s on one shared H100.", "search for poses with the learned potential PET-MAD-S 1.6.0 and D3 (65 atoms): 284 s on 16 vCPUs (AMD EPYC).", "r²SCAN+rVV10 first steps from several poses in the DFT code (65 atoms): 808 s on 8 vCPUs (AMD EPYC).", "r²SCAN+rVV10 relaxation (65 atoms): 192 s on 8 vCPUs (AMD EPYC).", "r²SCAN+rVV10 forces at displaced structures, for vibrations, in the DFT code (65 atoms): 480 s on 8 vCPUs (AMD EPYC).", "r²SCAN+rVV10 single point (65 atoms): 550 s on 16 vCPUs (AMD EPYC).", "r²SCAN+rVV10 single point (65 atoms): 222 s on 8 vCPUs (AMD EPYC).", "rev-vdW-DF2 relaxation (65 atoms): 177 s on 8 vCPUs (AMD EPYC).", "rev-vdW-DF2 single point (65 atoms): 77 s on 8 vCPUs (AMD EPYC).", "vdW-DF2 relaxation (65 atoms): 166 s on 8 vCPUs (AMD EPYC).", "vdW-DF2 single point (65 atoms): 89 s on 8 vCPUs (AMD EPYC).", "RPBE relaxation (65 atoms): 155 s on 8 vCPUs (AMD EPYC).", "RPBE single point (65 atoms): 60 s on 8 vCPUs (AMD EPYC)."]}